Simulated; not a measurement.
{"formula": "TlAmS2", "space_group": "R-3m", "property": "optical response and colour of a metal", "method": {"name": "r²SCAN+rVV10", "program": "dft", "known_error": "In our tests on 21 metals, its reflectance near 633 nm missed the measured one by 4 percentage points in the median, but by 19 to 28 in copper, TiN and AuAl₂, and in an earlier test by 38 in VN."}, "notes": ["The spectrum is that of independent particles, without local fields or spin–orbit coupling. The free electrons' damping isn't calculated, but taken as 0.1 eV. The transitions between bands are smeared by 0.1 eV, and their lifetimes, which would smooth peaks and dips, are left out.", "A reflectance is a flat surface's at normal incidence, and the colour is that of its mirror reflection in daylight. They and ε are means over polarisations. The film is free-standing and has that mean ε, and the sunlight is AM1.5G. The sphere is far smaller than the wavelength, and a value for a range is a mean over photon energy. The dip is the lowest clear local minimum from 390 to 750 nm, and its place is only rough.", "These are the figures of the magnetic order that is given, and can change much with that order. The plasma energy and colour can be far off if the moments are false. Correlation, which makes the electrons of a narrow f band heavier, is left out, so the real plasma energies are probably lower. r²SCAN+rVV10 misplaces the f levels of Am, so the transitions from or to them are unreliable.", "The lowest plasmon is taken as the first energy at which ε₁ rises through zero with an ε₂ under 2, or under 5 if that zero is sharp. The strongest peak of energy loss can lie far higher. Over 8 eV ε₁ often grazes zero, so the plasmon can be many eV wide, and another zero could have counted. Its energy hasn't been tested against measurement.", "The remaining notes are on the crystal's structure and ground state.", "Nearly all the compounds of Am from which the hull is built are copies of like elements' compounds, so a missing competing phase is likelier than usual.", "A partly filled 5f shell has several states in r²SCAN, and a calculation can end in one that is up to 0.1 eV per atom above the lowest, with another gap and another ranking of the magnetic orders. In our tests against measurement, r²SCAN bound trivalent americium too weakly, by about 0.8 eV for each Am atom, and tetravalent by 0.4. So it can make americium divalent where it really isn't.", "The ground state's moments on americium are the spins alone, without the orbital moments that spin–orbit coupling brings. In trivalent americium, the usual kind, the orbital moment cancels the spin, so americium may really have no moment.", "r²SCAN puts the filled 5f levels of americium too high and the empty ones too low, which can close a gap.", "r²SCAN+rVV10 can give a metal moments that are too large, or that the real one lacks, and can choose the wrong order."], "caution": "The crystal's structure or ground state is in some doubt; see the notes after the results.", "values": {"unscreened_plasma_energy_of_free_electrons_eV": 1.58, "least_unscreened_plasma_energy_over_polarisations_eV": 0.08, "polarisation_of_plasmon_and_onset": "across c", "lowest_plasmon_eV": 8.49, "interband_onset_eV": 0.42, "reflectance_percent": {"450 nm": 24, "550 nm": 29, "633 nm": 24, "650 nm": 23}, "permittivity_at_633_nm": {"ε1": 7.6, "ε2": 2.6}, "dip_in_reflectance": {"wavelength_nm": 400, "reflectance_percent": 22}, "interband_ε2": {"0.5 eV": 3.1, "0.75 eV": 5.6, "1 eV": 1.3, "1.25 eV": 1.2, "1.5 eV": 2.2, "2 eV": 2.4, "3 eV": 3.8, "5 eV": 10}, "colour_CIELAB": {"L*": 60, "a*": -8, "b*": 5, "C*": 9}, "sunlight_absorbed_by_an_opaque_piece_percent": 74, "daylight_through_a_10_nm_film_percent": 58, "width_of_hyperbolic_range_eV": 0.11, "absorption_of_a_small_sphere_in_water_um2_per_um3": {"400 to 700 nm": 8.5, "700 to 1350 nm": 3.0}, "mean_interband_ε2_from_800_to_2500_nm": 2.8}, "structure": {"cell": {"a": 4.113, "c": 21.836}, "sites": [["Tl", "3a", 0, 0, 0], ["Am", "3b", 0, 0, 0.5], ["S", "6c", 0, 0, 0.2336]], "relaxed_in": "r²SCAN+rVV10", "starting_structure": "a guess, made by putting other elements into another crystal's structure, with its cell estimated from like compounds, by learned potentials and a fit to DFT's volumes"}, "ground_state": {"method": "r²SCAN+rVV10", "program": "dft", "energy_above_hull_meV_per_atom": 0, "magnetic_order": "antiferromagnetic", "kind_of_order_is_decided_in_this_method": false}, "notes_on_the_results": {"notes": ["The free electrons' plasma energy is 1.58 eV (1.9 across c and 0.1 along c). The plasmon is given for light polarised across c, where the crystal conducts best. That polarisation's ε₁ first rises through zero at 0.47 eV, but with an ε₂ of 6.4 that is too damped to count as a plasmon. The lowest zero that is sharp, or has little loss, is the plasmon at 8.49 eV.", "Up to 8 eV, the mean ε₂ of the transitions between bands has 5 peaks, of which the lowest in energy and the most prominent are 7.0 at 0.7 eV, 5.8 at 2.4 eV, 14 at 4.7 eV and 11 at 5.6 eV. For light polarised across c, the ε₂ of the transitions between bands first reaches 1 at 0.42 eV. A clear window, in which it stays under 1 just above the plasmon, is looked for only where the plasmon lies under 5 eV.", "At 633 nm, depending on the polarisation, it reflects 23% across c and 26% along c, a contrast of 3 points.", "Between 0.5 and 5 eV, a small sphere of it in water absorbs with its most prominent peak at 0.84 eV, where its cross-section for each volume is 10 μm² per μm³ and ε is −1.0 + 4.7i for the polarisation that absorbs most. By 5 eV that cross-section has risen further, to 39. The sphere's plasmon needs ε₁ near −3.5 and a small ε₂.", "From 0.3 eV, the lowest energy that is looked at, to 0.41 eV the crystal is hyperbolic: ε₁ is negative for one polarisation and positive for another, and in both larger in size than ε₂. The loss matters least at 0.31 eV, where ε is −24 + 12i across c and 8.7 + 0.02i along c. Its upper end is set by the negative ε₁, and just beyond it ε is −5.5 + 5.9i across c.", "The remaining notes are on the crystal's structure and ground state.", "The magnetic order is undecided, since the lowest states are too close to rank with confidence."]}, "run_times": {"this_property": ["r²SCAN+rVV10 single point with independent-particle optics (8 atoms, 1,024 k-points, 83 empty bands, k·p interpolation between the k-points, spin-polarised): 21 min on 16 vCPUs (Intel Xeon)."]}}